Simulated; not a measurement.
{"formula": "Zn2Al3CrO8", "space_group": "R-3m", "property": "refractive index and optical absorption", "method": {"name": "r²SCAN+U by independent particles, moved to HSE06's gap, without excitons, local fields, phonons or spin–orbit coupling", "program": "dft", "known_error": "We have no test on magnets, and in our tests on 54 other crystals with direct gaps over 1.2 eV, it missed the refractive index measured below the gap by 3% on average."}, "notes": ["In a magnet one shift for all transitions is crude, and those within an ion's own shell, which colour many such crystals, are missing.", "The onsets share the error of HSE06's gap. In our tests on 44 magnetic insulators of 3d metals, HSE06 missed the measured gap, mostly an edge of absorption, by 0.7 eV on average, and was usually too wide.", "The remaining notes are on the crystal's structure and ground state.", "In our tests on oxides, the gap in r²SCAN with a U missed measured ones by 0.5 eV on average, and was about as often too wide as too narrow.", "r²SCAN+U can choose the wrong magnetic order, or give one to a crystal that really has none."], "values": {"refractive_index_at_long_wavelengths": 1.82, "electronic_permittivity": 3.3, "refractive_index_at_589_nm": 1.84, "refractive_index_at_589_nm_by_polarisation": {"across c": 1.82, "along c": 1.87}, "birefringence_at_long_wavelengths": 0.05, "birefringence_at_589_nm": 0.054, "abbe_number": 54, "onset_of_direct_absorption_at_1_per_μm_eV": 5.89, "onset_above_band_gap_eV": 0.59, "onset_of_direct_absorption_at_10_per_μm_eV": 6.53, "direct_absorption_at_589_nm_per_μm": 0, "efficiency_of_an_ideal_solar_cell_0.5_μm_thick_by_direct_absorption_percent": 0.0}, "structure": {"cell": {"a": 5.728, "c": 14.258}, "sites": [["Zn", "6c", 0, 0, 0.3739], ["Al", "9d", 0.5, 0, 0.5], ["Cr", "3a", 0, 0, 0], ["O", "6c", 0, 0, 0.2362], ["O", "18h", 0.1505, 0.8495, 0.0917]], "relaxed_in": "r²SCAN+U (U = 1 eV on Cr)", "starting_structure": "a calculated one, made by putting other elements into a structure from the Materials Project or the Crystallography Open Database and relaxing it with the learned potential PET-OMat"}, "ground_state": {"method": "r²SCAN+U", "program": "dft", "energy_above_hull_meV_per_atom": 2, "magnetic_order": "antiferromagnetic"}, "notes_on_the_results": {"notes": ["Every transition is moved up by 1.55 eV, which makes the least direct gap 5.40 eV, as in HSE06. The band gap in HSE06 is 5.30 eV, and without phonons nothing is absorbed between the two.", "The transition across r²SCAN+U's least direct gap is forbidden or nearly so: its Kane energy 2|p|²/m is under 0.01 eV. The first transition at that point whose mean Kane energy is 1 eV or more lies 1.42 eV higher.", "Direct absorption that is under 1 per μm, but can still matter in a thick piece, begins at the least direct gap of 5.40 eV.", "Some polarisation reaches 1 per μm at 5.83 eV, and at 6.28 eV all of them do, a spread of 0.45 eV. By axis, it is first reached at 5.86 eV across c and 5.93 eV along c. In between, the strongest absorption falls back to 1.1 per μm, at 6.23 eV.", "Up to 12 eV, the mean ε₂, smoothed, has peaks of 2.7 at 7.4 eV, 3.2 at 8.3 eV and 2.6 at 9.7 eV."]}, "run_times": {"this_property": ["HSE06 single point with band energies (28 atoms, 24 k-points, bands at 4 k-points, spin-polarised): 47 s on 16 vCPUs (AMD EPYC).", "r²SCAN+U single point with independent-particle optics, 2 runs (28 atoms, 216 k-points, spin-polarised): 84 s (1 k-point for the optics, 53 empty bands) and 56 min (77 empty bands) on 16 vCPUs (AMD EPYC).", "Together these used 15 vCPU-hours."]}}